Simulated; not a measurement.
{"material": "La₀.₅Bi₀.₅AlO₃/LaAlO₃ on LaAlO₃(001)", "family": "junctions of perovskite oxides", "design": {"substrate": "LaAlO3", "face": "001", "first": "La0.5Bi0.5AlO3", "second": "LaAlO3"}, "junction": "La₀.₅Bi₀.₅AlO₃/LaAlO₃ on LaAlO₃(001)", "structure": "perovskite", "substrate": "LaAlO₃", "face": "(001)", "method": {"program": "dft", "version": "0.2.0 for most permittivities and relaxations of superlattices", "settings": "PAW at 520 eV. Each layer is relaxed in r²SCAN as a strained bulk crystal. Its band edges are those of a dielectric-dependent hybrid, which is PBE0 with its share of exact exchange set once to the inverse of the layer's electronic permittivity in r²SCAN. r²SCAN adds the shifts from a finer k-mesh and from spin–orbit coupling. The potentials at the atoms of an r²SCAN superlattice line up the two layers, whose middles are held while the interfaces relax, and the barriers are the mean of its two interfaces'."}, "check_against_measurements": {"summary": "The barrier for holes was compared with five measured junctions (Schafranek et al., 2011; Treske et al., 2015; Baniecki et al., 2017; Kim et al., 2019; Hoffmann et al., 2026), which are too few for a verdict. Two of the five are photoemission values that their authors think 0.3 and 0.4 eV too small, and two more junctions were left out since laboratories disagree. Its mean error was 0.58 eV in a value, more than the measured values' mean size of 0.34 eV, and 0.43 eV in a change between two junctions, which beats predicting no change (0.73 eV) only through one of the five. Two barriers calculated as 1.1 eV were measured as 0.16 and 0.30 eV, and one calculated as −0.54 eV as 0.15 eV. HSE06, which hadn't been chosen beforehand, did better on the same five, with 0.37 eV in a value and 0.16 eV in a change. The barrier for electrons did worse than predicting no change, with a mean error of 1.2 eV on six junctions, whose values were derived from valence offsets and gaps, or from tunnelling fits that their authors call underestimates (Kim et al., 2017 and 2019; Cho et al., 2021). Alloys and the gaps are unchecked.", "properties": {"barrier for holes": {"bar": "missed, with too few cases, an error in a change of 0.43 eV, against a bar of 0.35 and 0.73 for predicting no change, and an error in a value of 0.58 eV, against a bar of 0.17", "least_change_taken_as_resolved": "0.75 eV"}}, "failed": {"barrier for electrons": "an error in a change of 0.83 eV, against a bar of 0.13 and 0.27 for predicting no change"}}, "warnings": "An alloy is one small ordered cell, the interfaces are undoped, and the atoms don't vibrate. Whether a layer could be grown, or would relax its strain, separate or take another structure, is untested. Each bulk layer keeps a centre of inversion, so a ferroelectric is calculated unpolarised. The superlattice's free planes can polarise. In five junctions with a titanate, barring their moves in the plane changed the r²SCAN line-up by up to 0.05 eV. Relaxed in the DFT code's r²SCAN, eleven alloys' lattice constants lay from 0.1% below to 0.8% above the interpolated ones, so an alloy's strains can be out by that much. Two B cations in equal amounts are in rock-salt order, whose gap may be far from a random alloy's. The layers share an AO plane at one interface and a BO₂ plane at the other, and the barriers are the mean of the two. Those planes leave no charge even where the cations' valences differ, so any electron gas is left out.", "definitions": "The barrier for electrons is the second layer's conduction edge less the first's, and that for holes is the first's valence edge less the second's. Of the four methods, the last is the result, and the only one that the check against measurements speaks of. The substrate only sets the lattice in the plane. Strain is positive under tension, against a lattice that in an alloy is interpolated linearly between calculated ones.", "barriers_from_the_first_layer_into_the_second_eV": {"r²SCAN": {"electrons": -0.059, "holes": 0.133}, "HSE06": {"electrons": -0.06, "holes": 0.308}, "dielectric-dependent hybrid": {"electrons": 0.034, "holes": 0.468}, "that hybrid with spin–orbit coupling": {"electrons": 1.067, "holes": 0.457}}, "calculated_alignment": "straddling (type I)", "layers": [{"material": "La₀.₅Bi₀.₅AlO₃", "is_an_ordered_model_of_an_alloy": true, "strains_along_the_cell_vectors_in_the_plane_percent": [0.13, 0.13], "principal_strains_in_the_plane_percent": [0.13, 0.13], "strain_along_the_growth_percent": -0.08, "mean_bonds_A": {"Al–O": 1.91}, "mean_B_O_B_angles_degrees": {"in the plane": 166.7, "across the plane": 163.2}, "electronic_permittivity_r2scan": 5.12, "share_of_exact_exchange": 0.195, "orbitals_of_the_edges_r2scan": {"valence": {"O 2p": 0.828, "Al 3p": 0.007, "La 5d": 0.006, "Bi 6s": 0.144, "Bi 6p": 0.008}, "conduction": {"O 2s": 0.064, "O 2p": 0.126, "La 5p": 0.007, "La 5d": 0.053, "La 4f": 0.096, "Bi 6p": 0.643}}, "gap_eV": {"r²SCAN": 4.165, "HSE06": 4.888, "dielectric-dependent hybrid": 5.177, "that hybrid with spin–orbit coupling": 4.157}, "structure_before_relaxing_A": {"symbols": ["O", "O", "O", "O", "O", "O", "O", "O", "O", "O", "O", "O", "Al", "Al", "Al", "Al", "La", "Bi", "La", "Bi"], "cell": [[5.363, 0.0, 0.0], [0.0, 5.363, 0.0], [0.0, 0.0, 7.569066]], "positions": [[1.206675, 1.474825, -0.189215], [3.888175, 1.206675, 0.189215], [1.474825, 4.156325, -0.189215], [4.156325, 3.888175, 0.189215], [0.268167, 0.0, 1.892267], [2.413333, 2.6815, 1.892267], [1.206675, 1.474825, 3.973748], [3.888175, 1.206675, 3.595318], [1.474825, 4.156325, 3.973748], [4.156325, 3.888175, 3.595318], [-0.268167, 0.0, 5.6768], [2.949667, 2.6815, 5.6768], [0.0, 0.0, 0.0], [2.6815, 2.6815, 0.0], [0.0, 0.0, 3.784533], [2.6815, 2.6815, 3.784533], [2.6815, 0.0, 1.892267], [0.0, 2.6815, 1.892267], [2.6815, 0.0, 5.6768], [0.0, 2.6815, 5.6768]]}, "structure_after_relaxing_A": {"symbols": ["O", "O", "O", "O", "O", "O", "O", "O", "O", "O", "O", "O", "Al", "Al", "Al", "Al", "La", "Bi", "La", "Bi"], "cell": [[5.363, 0.0, 0.0], [0.0, 5.363, 0.0], [0.0, 0.0, 7.568692]], "positions": [[1.257687, 1.423839, 7.380168], [3.935982, 1.250399, 0.182941], [1.427018, 4.112601, 7.385751], [4.105313, 3.939161, 0.188524], [0.240556, 0.11388, 1.892173], [2.390338, 2.674431, 1.892173], [1.257687, 1.423839, 3.97287], [3.935982, 1.250399, 3.601405], [1.427018, 4.112601, 3.967287], [4.105313, 3.939161, 3.595822], [5.122444, -0.11388, 5.676519], [2.972662, 2.688569, 5.676519], [-0.0, 0.0, 0.0], [2.6815, 2.6815, 0.0], [-0.0, 0.0, 3.784346], [2.6815, 2.6815, 3.784346], [2.709214, -0.080898, 1.892173], [0.026886, 2.466235, 1.892173], [2.653786, 0.080898, 5.676519], [-0.026886, 2.896765, 5.676519]]}}, {"material": "LaAlO₃", "is_an_ordered_model_of_an_alloy": false, "strains_along_the_cell_vectors_in_the_plane_percent": [0.0, 0.0], "principal_strains_in_the_plane_percent": [-0.0, -0.0], "strain_along_the_growth_percent": -0.12, "mean_bonds_A": {"Al–O": 1.902}, "mean_B_O_B_angles_degrees": {"in the plane": 171.7, "across the plane": 168.6}, "electronic_permittivity_r2scan": 4.4, "share_of_exact_exchange": 0.227, "orbitals_of_the_edges_r2scan": {"valence": {"O 2p": 0.941, "La 5d": 0.051}, "conduction": {"O 2s": 0.064, "O 2p": 0.017, "La 5d": 0.891, "La 4f": 0.027}}, "gap_eV": {"r²SCAN": 4.238, "HSE06": 5.136, "dielectric-dependent hybrid": 5.679, "that hybrid with spin–orbit coupling": 5.68}, "structure_before_relaxing_A": {"symbols": ["O", "O", "O", "O", "O", "O", "O", "O", "O", "O", "O", "O", "Al", "Al", "Al", "Al", "La", "La", "La", "La"], "cell": [[5.363, 0.0, 0.0], [0.0, 5.363, 0.0], [0.0, 0.0, 7.584]], "positions": [[1.206675, 1.474825, -0.189611], [3.888175, 1.206675, 0.189611], [1.474825, 4.156325, -0.189611], [4.156325, 3.888175, 0.189611], [0.268135, 0.0, 1.896], [2.413365, 2.6815, 1.896], [1.206675, 1.474825, 3.981611], [3.888175, 1.206675, 3.602389], [1.474825, 4.156325, 3.981611], [4.156325, 3.888175, 3.602389], [-0.268135, 0.0, 5.688], [2.949635, 2.6815, 5.688], [0.0, 0.0, 0.0], [2.6815, 2.6815, 0.0], [0.0, 0.0, 3.792], [2.6815, 2.6815, 3.792], [2.6815, 0.0, 1.896], [0.0, 2.6815, 1.896], [2.6815, 0.0, 5.688], [0.0, 2.6815, 5.688]]}, "structure_after_relaxing_A": {"symbols": ["O", "O", "O", "O", "O", "O", "O", "O", "O", "O", "O", "O", "Al", "Al", "Al", "Al", "La", "La", "La", "La"], "cell": [[5.363, 0.0, 0.0], [0.0, 5.363, 0.0], [0.0, 0.0, 7.57505]], "positions": [[1.338779, 1.342792, 7.438268], [4.020279, 1.338708, 0.136782], [1.342721, 4.024292, 7.438268], [4.024221, 4.020208, 0.136782], [0.189403, 0.000193, 1.893763], [2.492097, 2.681693, 1.893763], [1.338779, 1.342792, 3.924307], [4.020279, 1.338708, 3.650743], [1.342721, 4.024292, 3.924307], [4.024221, 4.020208, 3.650743], [5.173597, -0.000193, 5.681288], [2.870903, 2.681307, 5.681288], [0.0, -0.0, 0.0], [2.6815, 2.6815, 0.0], [0.0, -0.0, 3.787525], [2.6815, 2.6815, 3.787525], [2.685952, -0.001027, 1.893763], [-0.004452, 2.680473, 1.893763], [2.677048, 0.001027, 5.681288], [0.004452, 2.682527, 5.681288]]}}], "superlattice": {"thicknesses_A": {"La₀.₅Bi₀.₅AlO₃": 20.8, "LaAlO₃": 24.6}, "atoms_held": [1, 3, 6, 8, 11, 14, 17, 20, 23, 26, 29, 31, 34, 36, 39, 42, 45, 48, 51, 53, 56, 59, 63, 66, 70, 73, 76, 79, 82, 85, 89, 92, 95, 98, 102, 105, 108, 111, 115, 118], "structure_before_relaxing_A": {"symbols": ["O", "O", "O", "O", "O", "O", "O", "O", "O", "O", "O", "O", "O", "O", "O", "O", "O", "O", "O", "O", "O", "O", "O", "O", "O", "O", "O", "O", "O", "O", "O", "O", "O", "Al", "Al", "Al", "Al", "Al", "Al", "Al", "Al", "Al", "Al", "Al", "La", "La", "La", "Bi", "Bi", "Bi", "La", "La", "Bi", "Bi", "Bi", "O", "O", "O", "O", "O", "O", "O", "O", "O", "O", "O", "O", "O", "O", "O", "O", "O", "O", "O", "O", "O", "O", "O", "O", "O", "O", "O", "O", "O", "O", "O", "O", "O", "O", "O", "O", "O", "O", "O", "Al", "Al", "Al", "Al", "Al", "Al", "Al", "Al", "Al", "Al", "Al", "Al", "Al", "La", "La", "La", "La", "La", "La", "La", "La", "La", "La", "La", "La", "La"], "cell": [[5.363, 0.0, 0.0], [0.0, 5.363, 0.0], [0.0, 0.0, 45.432816]], "positions": [[1.257687, 1.423839, 45.244292], [1.257687, 1.423839, 7.380168], [1.257687, 1.423839, 14.94886], [3.935982, 1.250399, 7.751633], [3.935982, 1.250399, 15.320325], [1.427018, 4.112601, 45.249875], [1.427018, 4.112601, 7.385751], [1.427018, 4.112601, 14.954443], [4.105313, 3.939161, 7.757216], [4.105313, 3.939161, 15.325908], [0.240556, 0.11388, 1.892173], [0.240556, 0.11388, 9.460865], [0.240556, 0.11388, 17.029557], [2.390338, 2.674431, 1.892173], [2.390338, 2.674431, 9.460865], [2.390338, 2.674431, 17.029557], [1.257687, 1.423839, 3.97287], [1.257687, 1.423839, 11.541562], [1.257687, 1.423839, 19.110254], [3.935982, 1.250399, 3.601405], [3.935982, 1.250399, 11.170097], [3.935982, 1.250399, 18.738789], [1.427018, 4.112601, 3.967287], [1.427018, 4.112601, 11.535979], [1.427018, 4.112601, 19.104671], [4.105313, 3.939161, 3.595822], [4.105313, 3.939161, 11.164514], [4.105313, 3.939161, 18.733206], [5.122444, 5.24912, 5.676519], [5.122444, 5.24912, 13.245211], [2.972662, 2.688569, 5.676519], [2.972662, 2.688569, 13.245211], [2.972662, 2.688569, 20.813903], [0.0, 0.0, -0.0], [0.0, 0.0, 7.568692], [0.0, 0.0, 15.137384], [2.6815, 2.6815, 7.568692], [2.6815, 2.6815, 15.137384], [0.0, 0.0, 3.784346], [0.0, 0.0, 11.353038], [0.0, 0.0, 18.92173], [2.6815, 2.6815, 3.784346], [2.6815, 2.6815, 11.353038], [2.6815, 2.6815, 18.92173], [2.709214, 5.282102, 1.892173], [2.709214, 5.282102, 9.460865], [2.709214, 5.282102, 17.029557], [0.026886, 2.466235, 1.892173], [0.026886, 2.466235, 9.460865], [0.026886, 2.466235, 17.029557], [2.653786, 0.080898, 5.676519], [2.653786, 0.080898, 13.245211], [5.336114, 2.896765, 5.676519], [5.336114, 2.896765, 13.245211], [5.336114, 2.896765, 20.813903], [1.338779, 1.342792, 22.570883], [1.338779, 1.342792, 30.145933], [1.338779, 1.342792, 37.720983], [4.020279, 1.338708, 22.844447], [4.020279, 1.338708, 30.419497], [4.020279, 1.338708, 37.994547], [4.020279, 1.338708, 0.136782], [1.342721, 4.024292, 22.570883], [1.342721, 4.024292, 30.145933], [1.342721, 4.024292, 37.720983], [4.024221, 4.020208, 22.844447], [4.024221, 4.020208, 30.419497], [4.024221, 4.020208, 37.994547], [4.024221, 4.020208, 0.136782], [0.189403, 0.000193, 24.601428], [0.189403, 0.000193, 32.176478], [0.189403, 0.000193, 39.751528], [2.492097, 2.681693, 24.601428], [2.492097, 2.681693, 32.176478], [2.492097, 2.681693, 39.751528], [1.338779, 1.342792, 26.631972], [1.338779, 1.342792, 34.207022], [1.338779, 1.342792, 41.782072], [4.020279, 1.338708, 26.358408], [4.020279, 1.338708, 33.933458], [4.020279, 1.338708, 41.508508], [1.342721, 4.024292, 26.631972], [1.342721, 4.024292, 34.207022], [1.342721, 4.024292, 41.782072], [4.024221, 4.020208, 26.358408], [4.024221, 4.020208, 33.933458], [4.024221, 4.020208, 41.508508], [5.173597, 5.362807, 20.813903], [5.173597, 5.362807, 28.388953], [5.173597, 5.362807, 35.964003], [5.173597, 5.362807, 43.539053], [2.870903, 2.681307, 28.388953], [2.870903, 2.681307, 35.964003], [2.870903, 2.681307, 43.539053], [0.0, 0.0, 22.707665], [0.0, 0.0, 30.282715], [0.0, 0.0, 37.857765], [2.6815, 2.6815, 22.707665], [2.6815, 2.6815, 30.282715], [2.6815, 2.6815, 37.857765], [2.6815, 2.6815, -0.0], [0.0, 0.0, 26.49519], [0.0, 0.0, 34.07024], [0.0, 0.0, 41.64529], [2.6815, 2.6815, 26.49519], [2.6815, 2.6815, 34.07024], [2.6815, 2.6815, 41.64529], [2.685952, 5.361973, 24.601428], [2.685952, 5.361973, 32.176478], [2.685952, 5.361973, 39.751528], [5.358548, 2.680473, 24.601428], [5.358548, 2.680473, 32.176478], [5.358548, 2.680473, 39.751528], [2.677048, 0.001027, 20.813903], [2.677048, 0.001027, 28.388953], [2.677048, 0.001027, 35.964003], [2.677048, 0.001027, 43.539053], [0.004452, 2.682527, 28.388953], [0.004452, 2.682527, 35.964003], [0.004452, 2.682527, 43.539053]]}, "structure_after_relaxing_A": {"symbols": ["O", "O", "O", "O", "O", "O", "O", "O", "O", "O", "O", "O", "O", "O", "O", "O", "O", "O", "O", "O", "O", "O", "O", "O", "O", "O", "O", "O", "O", "O", "O", "O", "O", "Al", "Al", "Al", "Al", "Al", "Al", "Al", "Al", "Al", "Al", "Al", "La", "La", "La", "Bi", "Bi", "Bi", "La", "La", "Bi", "Bi", "Bi", "O", "O", "O", "O", "O", "O", "O", "O", "O", "O", "O", "O", "O", "O", "O", "O", "O", "O", "O", "O", "O", "O", "O", "O", "O", "O", "O", "O", "O", "O", "O", "O", "O", "O", "O", "O", "O", "O", "O", "Al", "Al", "Al", "Al", "Al", "Al", "Al", "Al", "Al", "Al", "Al", "Al", "Al", "La", "La", "La", "La", "La", "La", "La", "La", "La", "La", "La", "La", "La"], "cell": [[5.363, 0.0, 0.0], [0.0, 5.363, 0.0], [0.0, 0.0, 45.432816]], "positions": [[1.411891, 1.272723, 45.277043], [1.257687, 1.423839, 7.380168], [1.266666, 1.412916, 14.961045], [3.935982, 1.250399, 7.751633], [3.937683, 1.249529, 15.30469], [1.289938, 3.972456, 45.283618], [1.427018, 4.112601, 7.385751], [1.416979, 4.099658, 14.959179], [4.105313, 3.939161, 7.757216], [4.094709, 3.947205, 15.318485], [0.211812, 0.123969, 1.897536], [0.240556, 0.11388, 9.460865], [0.223177, 0.112327, 17.031997], [2.420836, 2.663275, 1.896842], [2.390338, 2.674431, 9.460865], [2.403258, 2.671589, 17.030841], [1.202267, 1.483687, 3.957174], [1.257687, 1.423839, 11.541562], [1.191608, 1.483767, 19.079785], [3.893984, 1.214491, 3.614866], [3.935982, 1.250399, 11.170097], [3.872421, 1.183287, 18.778796], [1.47473, 4.166233, 3.939162], [1.427018, 4.112601, 11.535979], [1.481956, 4.162854, 19.079025], [4.15263, 3.89808, 3.617755], [4.105313, 3.939161, 11.164514], [4.172359, 3.868321, 18.753983], [5.130778, 5.254966, 5.675059], [5.122444, 5.24912, 13.245211], [2.966361, 2.687431, 5.675289], [2.972662, 2.688569, 13.245211], [2.936861, 2.704263, 20.808975], [0.00651, -0.026868, -0.012786], [0.0, 0.0, 7.568692], [-0.006295, -0.001774, 15.13567], [2.6815, 2.6815, 7.568692], [2.692445, 2.676514, 15.133258], [-0.005529, -0.003353, 3.783603], [0.0, 0.0, 11.353038], [0.003333, 0.00093, 18.923119], [2.688116, 2.692934, 3.779903], [2.6815, 2.6815, 11.353038], [2.678503, 2.670065, 18.925688], [2.702886, 5.307401, 1.854896], [2.709214, 5.282102, 9.460865], [2.715656, 5.271085, 17.024498], [0.053749, 2.460708, 1.930851], [0.026886, 2.466235, 9.460865], [0.068807, 2.461646, 17.030429], [2.6498, 0.088087, 5.675036], [2.653786, 0.080898, 13.245211], [5.319206, 2.895504, 5.677605], [5.336114, 2.896765, 13.245211], [5.301676, 2.895311, 20.775206], [1.420567, 1.258749, 22.585081], [1.338779, 1.342792, 30.145933], [1.355377, 1.323949, 37.72134], [4.07811, 1.397403, 22.848493], [4.020279, 1.338708, 30.419497], [4.036136, 1.351747, 37.994317], [4.097125, 1.414548, 0.152872], [1.262639, 3.947057, 22.561261], [1.342721, 4.024292, 30.145933], [1.326682, 4.005841, 37.718803], [3.945783, 4.096832, 22.859837], [4.024221, 4.020208, 30.419497], [4.008538, 4.033349, 37.992125], [3.945739, 4.102578, 0.121841], [0.189643, 0.00092, 24.60311], [0.189403, 0.000193, 32.176478], [0.189979, -0.006339, 39.749758], [2.489836, 2.687824, 24.60147], [2.492097, 2.681693, 32.176478], [2.491796, 2.681617, 39.749893], [1.310703, 1.376895, 26.632231], [1.338779, 1.342792, 34.207022], [1.305645, 1.369728, 41.776358], [3.992897, 1.316613, 26.360292], [4.020279, 1.338708, 33.933458], [3.986881, 1.30013, 41.50179], [1.373956, 4.060483, 26.634471], [1.342721, 4.024292, 34.207022], [1.373056, 4.049152, 41.78264], [4.054804, 3.996075, 26.362468], [4.024221, 4.020208, 33.933458], [4.055038, 3.983633, 41.508535], [5.158391, 5.23822, 20.80843], [5.173701, 5.365086, 28.389967], [5.173597, 5.362807, 35.964003], [5.169752, 5.366973, 43.536401], [2.870846, 2.681913, 28.389891], [2.870903, 2.681307, 35.964003], [2.876454, 2.672341, 43.538323], [-0.004665, 0.026776, 22.718872], [0.0, 0.0, 30.282715], [-2.5e-05, -0.002897, 37.856645], [2.677214, 2.682198, 22.708586], [2.6815, 2.6815, 30.282715], [2.681617, 2.679399, 37.856826], [2.683787, 2.680803, -0.001295], [0.000607, 0.005596, 26.497992], [0.0, 0.0, 34.07024], [-0.000824, -0.00543, 41.641782], [2.681677, 2.688293, 26.496909], [2.6815, 2.6815, 34.07024], [2.682191, 2.674306, 41.643081], [2.685771, 5.376874, 24.621232], [2.685952, 5.361973, 32.176478], [2.68537, 5.355409, 39.745699], [5.356694, 2.694084, 24.586852], [5.358548, 2.680473, 32.176478], [5.358829, 2.674249, 39.752485], [2.661487, 0.050726, 20.851728], [2.677538, 0.008701, 28.393844], [2.677048, 0.001027, 35.964003], [2.677938, -0.014548, 43.518947], [0.004458, 2.689908, 28.387124], [0.004452, 2.682527, 35.964003], [0.007075, 2.668636, 43.552544]]}}, "run_times": ["r²SCAN relaxation of a strained layer in the DFT code, 4 runs (20 atoms): 16 to 56 s each on 16 vCPUs (AMD EPYC, Intel Xeon).", "r²SCAN bands and permittivity of a strained layer in the DFT code, 2 runs (20 atoms): 50 to 68 s each on 16 vCPUs (AMD EPYC).", "r²SCAN, HSE06, dielectric-dependent hybrid and spin–orbit levels of a strained layer in the DFT code, 2 runs (20 atoms): 105 to 229 s each on 16 vCPUs (AMD EPYC, Intel Xeon).", "r²SCAN relaxation of the superlattice (120 atoms): 125 s on 16 vCPUs (AMD EPYC)."]}